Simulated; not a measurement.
{"formula": "AlP", "space_group": "F-43m", "property": "the optical frequencies, with the atoms that move in each", "method": {"name": "lattice dynamics at Γ, starting from the crystal as relaxed in PBE+D3", "program": "our DFT code", "run_in": "PBE+D3", "as_run": ["Our DFT code calculated the vibrations at Γ by perturbation theory in PBE+D3, for the relaxed crystal."], "in_general": "The harmonic frequencies at the zone centre of the primitive cell are calculated in the ground state's own method and magnetic order, for a metal or an insulator. They leave out the longitudinal shift, anharmonicity and the rest of the zone, so they can't show that a crystal is stable. Against 15 or more crystals' measurements, r²SCAN's and HSE06's highest frequency was typically 2 or 3% off, more if soft. Our DFT code gives the force constants, or VASP the forces on displaced atoms, from which our own scripts take them. The scripts impose the crystal's symmetry and the acoustic sum rule, and find the modes."}, "notes": ["Our DFT code calculated the vibrations at Γ by perturbation theory in PBE+D3, for the relaxed crystal."], "values": {"lowest_optical_vibration_at_Γ_in_cm⁻¹": 442, "highest_vibration_at_Γ_without_the_longitudinal_shift_in_cm⁻¹": 442}, "structure": {"cell": {"a": 5.453}, "sites": [["Al", "4a", 0, 0, 0], ["P", "4c", 0.25, 0.25, 0.25]], "relaxed_in": "PBE+D3", "starting_structure": "a measured one from the Crystallography Open Database"}, "notes_on_the_results": {"notes": ["Optical vibrations at Γ in cm⁻¹: 442 (×3). Its kinetic energy is 53% Al and 47% P. In a polar crystal these are the transverse frequencies.", "Each element's frequency in cm⁻¹, if one of its atoms moved in every primitive cell, all in step, with the other atoms held, as a root mean square over sites and directions: Al 323 and P 302. That leaves out the forces between an atom and its own copies, the nearest 3.9 Å away, so an atom that moved alone could be far faster. The root mean square of all the frequencies at Γ, with the three acoustic ones as zero, is 313 cm⁻¹."]}, "run_times": {"this_calculation": ["Our DFT code, PBE+D3 DFPT Γ-point phonons with their ground state (2 atoms, 6×6×6 k-mesh): 1 s on 4 vCPUs (Intel Xeon)."]}}